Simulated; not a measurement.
{"formula": "Mg2Au9Zn3", "space_group": "C222", "property": "electric field gradients and quadrupole couplings", "method": {"name": "r²SCAN", "program": "dft", "known_error": "These runs use's own PAW data, which differ from the ground state's."}, "notes": ["The gradients are for atoms at rest. Vzz is the tensor's principal value of largest size. A coupling is the size of eQVzz/h, for the isotope's tabulated quadrupole moment Q (Stone, IAEA, INDC(NDS)-0833, 2021). A site's number counts its element's sites in the structure's order.", "Spin–orbit coupling is left out, which can move the gradients at and beside Au. In our tests it moved some heavy elements' by next to nothing, and Bi's in Bi₂Se₃ by over half."], "caution": "Some of these results are doubtful; see the notes after them.", "values": {"sites": {"Mg": {"Vzz_1e21_V_per_m2": 1.39, "asymmetry": 0.05, "isotope": "25Mg", "quadrupole_coupling_size_MHz": 6.67, "highest_NQR_line_MHz": 2.0}, "Au1": {"Vzz_1e21_V_per_m2": -3.56, "asymmetry": 0.69, "Vzz_axis": "along b", "isotope": "197Au", "quadrupole_coupling_size_MHz": 47.1, "highest_NQR_line_MHz": 25.3}, "Au2": {"Vzz_1e21_V_per_m2": 18.0, "asymmetry": 0.67, "Vzz_axis": "along c (towards a neighbouring Mg)", "isotope": "197Au", "quadrupole_coupling_size_MHz": 238, "highest_NQR_line_MHz": 128}, "Au3": {"Vzz_1e21_V_per_m2": -17.4, "asymmetry": 0.76, "Vzz_axis": "towards a neighbouring Au", "isotope": "197Au", "quadrupole_coupling_size_MHz": 231, "highest_NQR_line_MHz": 126}, "Au4": {"Vzz_1e21_V_per_m2": 17.3, "asymmetry": 0.3, "Vzz_axis": "along b (towards a neighbouring Mg)", "isotope": "197Au", "quadrupole_coupling_size_MHz": 228, "highest_NQR_line_MHz": 116}, "Zn1": {"Vzz_1e21_V_per_m2": -3.1, "asymmetry": 0.16, "isotope": "67Zn", "quadrupole_coupling_size_MHz": 9.16, "highest_NQR_line_MHz": 2.73}, "Zn2": {"Vzz_1e21_V_per_m2": -1.58, "asymmetry": 0.55, "isotope": "67Zn", "quadrupole_coupling_size_MHz": 4.66, "highest_NQR_line_MHz": 1.33}, "Zn3": {"Vzz_1e21_V_per_m2": -1.04, "asymmetry": 0.2, "isotope": "67Zn", "quadrupole_coupling_size_MHz": 3.07, "highest_NQR_line_MHz": 0.913}}}, "structure": {"cell": {"a": 5.365, "b": 9.59, "c": 9.607}, "sites": [["Mg", "4k", 0.25, 0.25, 0.2357], ["Au", "2a", 0, 0, 0], ["Au", "4k", 0.25, 0.25, 0.5265], ["Au", "4k", 0.25, 0.25, 0.9454], ["Au", "8l", 0.2478, 0.4602, 0.739], ["Zn", "2b", 0, 0.5, 0], ["Zn", "2c", 0.5, 0, 0.5], ["Zn", "2d", 0, 0, 0.5]], "relaxed_in": "r²SCAN", "starting_structure": "a guess, made by putting other elements into another crystal's structure, and relaxing or resizing it with learned potentials"}, "ground_state": {"method": "r²SCAN", "program": "dft", "energy_above_hull_meV_per_atom": 66, "magnetic_order": "none"}, "notes_on_the_results": {"notes": ["At Au1, a coarser mesh of k-points changes the gradient by 10%.", "By Löwdin's projections in the DFT code, Au2's d orbitals hold 9.79 electrons, and dxy + dx²−y² − (dxz + dyz)/2 − dz² is −0.03, with z along the axis of Vzz; Au3's d orbitals hold 9.80 electrons, and dxy + dx²−y² − (dxz + dyz)/2 − dz² is +0.02, with z along the axis of Vzz; Au4's d orbitals hold 9.79 electrons, and dxy + dx²−y² − (dxz + dyz)/2 − dz² is −0.02, with z along the axis of Vzz. These counts move charge from anions to cations, so they compare only between sites with like neighbours, and to about 0.03 electron. A positive imbalance makes Vzz more positive, but uneven p orbitals, which aren't counted, often outweigh it.", "The gradient at Au1, Au2, Au3 and Au4 is less sure than the known error says. Those of linear gold(I) were 11 to 38% too small, and those of square-planar gold(III) up to 1.9 mm/s off, most of all where the measured one is near zero.", "At Mg, Zn1, Zn2 and Zn3, a coarser mesh of k-points may change the gradient by up to a quarter, or by 0.04 × 10²¹ V/m² where it is small."]}, "run_times": {"this_property": ["r²SCAN single point with electric field gradients (14 atoms, 768 k-points): 3.5 min on 4 vCPUs (Intel Xeon).", "r²SCAN single point with electric field gradients on a coarser k-mesh as a check (14 atoms, 405 k-points): 3.9 min on 4 vCPUs (Intel Xeon).", "r²SCAN single point (14 atoms, 405 k-points): 37 s on 16 vCPUs (Intel Xeon).", "Together these used 40 vCPU-minutes."]}}